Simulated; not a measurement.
{"step": "TaH2* + H* → TaH* + H2*", "face": "ε-TaN(10-11)", "about": "Part of a network of reactions for the thermal atomic layer deposition of TaN on itself. The slab was cut from the crystal at rev-vdW-DF2's lattice (a = 5.210, c = 2.913 Å), and is 9.2 Å thick, with its lowest 58% of atoms held and N outermost. In rev-vdW-DF2 it had the lowest surface energy of 12 endings with the film's own formula, of 4 low-index faces that aren't polar, each in its smallest cell. In rev-vdW-DF2's tests of this slab with Cl, CO and an adatom, a finer k-mesh than the energies' moved an energy of adsorption by up to 0.02 eV (0.7%), a wider cell (where the site was the same) by 0.006 eV (0.3%), and more held layers by 0.03 eV (1.1%), where the percentages are of those energies' mean size. Vibrations are taken on a rigid slab, so by the reduced mass the stretch of a bond to one of its N, other than H's, can be a quarter or more too low. The film is taken to be this form of the crystal, though it may grow in another, or be amorphous.", "method": "Plane-wave PAW DFT in our DFT code. rev-vdW-DF2 made the structures and vibrations, from starts that learned potentials proposed, and r²SCAN+rVV10, optB88-vdW and RPBE are single points on those structures. optB88-vdW is close kin to rev-vdW-DF2, so their agreement shows little, and RPBE has no dispersion, so it binds large fragments too weakly. A star marks what is adsorbed. Each fragment is alone in its cell on a clean face, where a film that grows is crowded and rough. Energies are electronic, with no zero-point energy unless they say so. The slab is Ta48N48, with its lowest 56 atoms held, in a cell of 1.12 nm² by 27.5 Å, with a dipole correction. Its k-mesh is 2×2 shifted for structures and 3×3 shifted for energies, which are extrapolated from a Gaussian smearing of 0.2 eV. Each energy had a search for lower electronic states. rev-vdW-DF2's also tested for a magnet, and the other methods have spin only where it found one. Wavenumbers are with the slab held still, so by the reduced mass the stretch of a bond to one of its atoms is too low, by up to about half where that atom is much the lighter. Reactants and products are each at their lowest found, and apart, from runs that aren't among those timed here. For a metal complex that any cycle doses, a whole silane, H2, O2, O3 and N2O, that is only among the forms in which it lands from the gas. Atoms count as bonded within 1.22 times the sum of their covalent radii plus 0.1 Å, and hollows of different stacking aren't told apart.", "search": "The learned potential PET-MAD began 18 scans and 40 guesses with the bonds half made, and refined the lowest, which it also tried at 24 other places. DFT tried 1 of the lowest paths, and a lower one may exist. Moves between sites and conformers are taken to be faster than the step. One calculator jumped between all these structures, which is the likely cause of any warning on its trajectory's energy.", "known_errors": ["Against 15 barriers of small molecules on Ru, Rh, Ir and NiAl, derived from measurements (three are those of functionals that match molecular beams, one of them RPBE), the mean absolute error was 0.41 eV (46% of the mean size) in rev-vdW-DF2, 0.50 (55%) in r²SCAN+rVV10, 0.35 (39%) in optB88-vdW and 0.16 (18%) in RPBE. On average rev-vdW-DF2 put the 7 from the gas 0.56 eV (77%) too low, the 5 splittings on the surface 0.29 eV (31%) too low and the 3 recombinations 0.28 eV (22%) too high. In rev-vdW-DF2, 29 differences between them of over 0.2 eV (0.87 on average) were 58% off, and 86% had the right sign. So rev-vdW-DF2 missed our pass mark (0.2 eV and 25%, with differences under 50% off and 85% right in sign). RPBE met it. Trends between faces are barely tested. No measured case had a halogen, a precursor or a large ligand, or was on Mo or a silicide.", "In all 26 whole reactions that were checked against tabulated enthalpies (of metal halides, carbonyls and RuO₄), all four methods put the way from the gaseous precursor to the film too far uphill, by a mean 1.6 to 1.9 eV a molecule (47% to 57% of the mean size). Their spread doesn't show this error, and how it's shared among the steps is unknown.", "A random 162 steps were searched again on PET-MAD alone, about three times as hard and from another seed. In rev-vdW-DF2 its top was over 0.1 eV lower (about 14% of a typical barrier) in 24, and that much higher in 11. Only 10 of the lower ones were converged saddles that lead to the products, and those were at most 0.5 eV lower.", "As a test of the program alone, VASP made r²SCAN+rVV10 single points on the same structures for 1099 steps of smaller fragments without spin. Its barriers differed from our DFT code's by a mean 0.004 eV (0.6% of their mean size), and by at most 0.03."], "outcome": "The top is a saddle that was converged on DFT's forces, with a negative curvature along its mode. DFT relaxations from its two sides gave the structures before and after it. Those could stop at 0.05 eV/Å, so either may be a shelf and no true minimum. The Ta–H distance is already 2.37 Å in the minimum before this saddle, which is past what counts as a bond. ", "top_above_the_reactants_eV": {"rev-vdW-DF2": 1.53, "r²SCAN+rVV10": 1.67, "optB88-vdW": 1.53, "RPBE": 1.52, "range": "0.15 eV, 10% of their mean size (0.14 eV without RPBE)"}, "rates": {"about": "By transition-state theory, at kT/h over the highest in free energy of the top and the two sides, with no tunnelling, diffusion or count of equivalent paths. Where two fragments meet, a constant is per site, and is to be multiplied by both coverages. The adsorbate's atoms vibrate harmonically on a rigid slab, with imaginary modes and those under 50 cm⁻¹ raised to that, which understates the entropy of what is loosely bound.", "°C": [200, 300, 400], "forward": {"rev-vdW-DF2_zero_point_change_to_the_top_eV": -0.08, "rev-vdW-DF2_prefactor_over_the_top_at_300_°C_per_s": "2.1e+13", "log10_rate_constant_per_s": {"rev-vdW-DF2": [-2.2, 0.6, 2.5], "r²SCAN+rVV10": [-3.7, -0.7, 1.5], "optB88-vdW": [-2.2, 0.6, 2.5], "RPBE": [-2.2, 0.6, 2.6], "range": [1.5, 1.3, 1.1], "range_without_RPBE": [1.5, 1.3, 1.0]}}}, "in_rev-vdW-DF2": {"apart": {"TaH2*": "Ta to 2 N and 4 Ta; H to 1 Ta (×2)", "H*": "H to 2 Ta", "TaH*": "Ta to 2 N and 4 Ta; H to 1 Ta"}, "along_the_path": {"before": {"eV_against_the_top_on_the_structures_mesh": -0.91, "parting_Ta1–H2_Å": 2.37, "forming_H2–H4_Å": 2.31, "bonded": "Ta to 2 N and 4 Ta; H to 2 Ta (×2); H to 1 Ta"}, "top": {"eV_against_the_top_on_the_structures_mesh": 0.0, "parting_Ta1–H2_Å": 3.07, "forming_H2–H4_Å": 0.99, "bonded": "Ta to 2 N and 4 Ta; H to 1 Ta (×3)"}, "after": {"eV_against_the_top_on_the_structures_mesh": -0.06, "parting_Ta1–H2_Å": 4.05, "forming_H2–H4_Å": 0.82, "bonded": "Ta to 2 N and 4 Ta; H to 1 Ta (×3)"}}, "at_the_top": {"bonds_to_the_slab_Å": {"Ta1–N(s)": [1.97, 2.03], "Ta1–Ta(s)": [2.82, 2.83, 2.93, 3.47], "H2–Ta(s)": [1.94], "H3–Ta(s)": [1.94], "H4–Ta(s)": [1.92]}, "own_bonds_Å": {"Ta1–H3": 1.91, "H2–H4": 0.99}, "bader_charge_e": 0.23, "bader_charges_e": {"Ta1": 1.17, "H2": -0.15, "H3": -0.55, "H4": -0.24}, "work_function_eV": {"clean": 4.28, "with_it": 3.96}, "d_band_centre_of_the_bonded_atoms_when_clean_eV": 0.92, "largest_move_of_a_slab_atom_Å": 0.24, "wavenumbers_cm-1": "458i 83 153 182 341 457 691 834 1233 1427 1599 1674", "structure_Å": "Ta1 0.00 0.00 0.94; H2 -2.63 1.58 0.88; H3 1.85 0.26 1.36; H4 -3.27 2.23 1.26; Ta(s) -1.74 0.34 -1.25; Ta(s) 0.25 -2.31 -0.84; Ta(s) 0.22 2.95 -0.86; N(s) 0.34 0.90 -0.84; Ta(s) 2.42 0.24 -0.49; N(s) -1.32 -1.26 0.23; Ta(s) -2.92 2.90 -0.51"}}, "notes": ["H2* has no energy, as it relaxed to 2 H*."], "doubts": ["Some of these results are doubtful; see the notes after them."], "notes_on_the_results": {"doubts": ["No minimum was found for H2 on this face, so the barrier leaves out the products. With H2 as a gas they lie 1.94 eV above the reactants in rev-vdW-DF2, and 0.42 eV above this top, so freeing it takes at least that much more."]}, "run_times": ["a search for a fragment's poses with the learned potential PET-MAD (99 atoms): 165 s on 16 vCPUs (AMD EPYC).", "a search for a step's saddles with the learned potential PET-MAD (100 atoms): 1,264 s on 16 vCPUs (AMD EPYC).", "rev-vdW-DF2 search for a saddle and its ends in our DFT code, with the learned potential PET-MAD choosing the steps, 2 runs (100 atoms): 398 to 12,531 s each on 16 vCPUs (AMD EPYC, Intel Xeon).", "rev-vdW-DF2 relaxation of a slab in our DFT code (96 atoms): 72 s on 16 vCPUs (AMD EPYC).", "rev-vdW-DF2 single point on a slab in our DFT code, with a search for lower electronic states, 3 runs (96 to 100 atoms): 88 to 680 s each on 16 vCPUs (AMD EPYC, Intel Xeon).", "r²SCAN+rVV10 single point on a slab in our DFT code, with a search for lower electronic states, 2 runs (96 to 100 atoms): 280 to 574 s each on 16 vCPUs (AMD EPYC, Intel Xeon).", "optB88-vdW single point on a slab in our DFT code, with a search for lower electronic states, 2 runs (96 to 100 atoms): 127 s each on 16 vCPUs (AMD EPYC, Intel Xeon).", "RPBE single point on a slab in our DFT code, with a search for lower electronic states, 2 runs (96 to 100 atoms): 97 to 103 s each on 16 vCPUs (AMD EPYC, Intel Xeon).", "rev-vdW-DF2 force constants of an adsorbate by finite differences in our DFT code (100 atoms): 780 s on 16 vCPUs (AMD EPYC)."]}